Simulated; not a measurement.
{"material": "amorphous Si₉₃Sr₇ oxynitride with 78% N", "family": "silicate glasses and oxynitrides", "design": {"base": "Si", "second": "Sr", "second_percent": 7, "third": null, "third_percent": 0, "fourth": null, "fourth_percent": 0, "nitrogen": 78}, "nominal_atomic_percent": {"N": 45.34, "O": 12.79, "Si": 38.94, "Sr": 2.93}, "method": "One cell of this glass, which learned potentials quenched from the melt and DFT then relaxed. One cell's values scatter about the glass's. Springs kept the hot anions from pairing. So fast a quench leaves more disorder than a real glass has, and the composition may really crystallise or unmix. VASP then calculated the cells in r²SCAN+rVV10 at one k-point, without spin. A cell counts as relaxed if no force is over 0.15 eV/Å. A learned potential proposes how the ions follow a strain or a field, and directions in which it slides are pinned. That can leave one cell's modulus a fifth too high. The moduli are Voigt's averages, an upper bound. Neighbours are counted within 1.32 times the cation's usual distance to its three nearest anions, and their means are over the cations. The mean bond length averages each kind of bond's median. The formation energy is from the elements' crystals and molecules, whose runs had their own cutoff and k-meshes, with no correction. The electrons' responses are plain r²SCAN's. The spectrum is of independent electrons on a finer mesh, with the empty bands raised by HSE06's shift. Tauc's line is fitted where α is 30,000 to 200,000 per cm, and no gap is given where it ends well below the cells' lowest transitions. The index is at 633 nm, from ε∞ in a finite field, with that spectrum's dispersion.", "check_against_measurements": {"summary": "Against measurements on dense films and bulk glasses of oxides and oxynitrides, this method's mean error, and its root-mean-square error in a change, were: density 1% low and 5% (45 cases); Young's modulus 18% low and 21% (29 cases); index 1% high and 3% (34 cases); dielectric constant κ 3% low and 37% (76 cases); Tauc gap 13% low and 23% (31 cases, and 1 with no value). Over amorphous materials of all sorts, they were 1% high and 2% for 50 bond lengths, and 1% high and 13% for 53 coordination numbers. No formation energy or thermal conductivity was compared.", "properties": {"density": {"bar": "met", "least_change_taken_as_resolved": "12%"}, "Young's modulus": {"bar": "missed, with an error in a change of 21% (23% among films), against a bar of 11% and 64% for predicting no change", "least_change_taken_as_resolved": "26%"}, "refractive index": {"bar": "missed, with an error in a change of 4.1% among films, against a bar of 3.5% and 19% for predicting no change", "least_change_taken_as_resolved": "7%"}, "dielectric constant κ": {"bar": "missed, with an error in a change of 37% (45% among films), against a bar of 15% and 90% for predicting no change", "least_change_taken_as_resolved": "45%"}, "Tauc gap": {"bar": "missed, with an error in a change of 23%, against a bar of 9% and 39% for predicting no change", "least_change_taken_as_resolved": "26%"}, "mean bond length": {"bar": "missed, with an error in a change of 2.7% among films, against a bar of 2% and 22% for predicting no change", "least_change_taken_as_resolved": "4%"}, "mean coordination number": {"bar": "missed, with an error in a change of 13% (15% among films), against a bar of 10% and 69% for predicting no change", "least_change_taken_as_resolved": "17%"}}}, "atoms_in_the_cell": {"N": 44, "O": 13, "Si": 38, "Sr": 3}, "density_g_per_cm3": 3.205, "youngs_modulus_gpa": 227.154, "mean_coordination": 4.195, "mean_bond_length_angstrom": 1.831, "formation_energy_ev_per_atom": -1.528, "bulk_modulus_gpa": 152.545, "shear_modulus_gpa": 90.729, "failures": [], "structure_from_the_learned_potential": {"cubic_cell_side_angstrom": 10.382, "positions_angstrom": {"N": [[7.51, 8.728, 10.127], [8.63, 6.138, 1.15], [9.645, 1.79, 9.211], [7.567, 3.77, 10.316], [4.284, 1.897, 9.022], [8.409, 2.718, 7.064], [1.874, 3.118, 8.988], [6.874, 6.309, 9.298], [6.637, 3.517, 5.103], [0.565, 4.701, 2.766], [2.811, 1.236, 6.763], [6.614, 9.485, 5.274], [1.669, 3.402, 4.992], [6.867, 8.522, 2.55], [4.796, 4.619, 9.798], [9.642, 6.948, 9.029], [0.734, 2.491, 1.067], [3.232, 4.081, 1.808], [0.907, 5.394, 0.428], [8.46, 1.515, 1.374], [8.47, 10.224, 7.475], [4.133, 9.332, 5.894], [5.722, 9.785, 8.182], [2.867, 6.923, 5.752], [5.492, 2.889, 1.8], [6.052, 3.812, 7.86], [4.526, 9.739, 3.03], [4.772, 7.166, 3.783], [5.313, 10.362, 0.553], [9.37, 4.184, 4.898], [1.978, 6.114, 8.346], [1.872, 8.913, 7.416], [8.251, 5.474, 6.912], [7.335, 6.115, 4.296], [6.575, 1.154, 3.491], [6.038, 5.562, 1.81], [10.345, 1.79, 3.623], [9.372, 9.81, 4.792], [4.104, 2.562, 4.342], [7.092, 1.152, 9.343], [8.164, 7.845, 6.561], [3.347, 3.873, 7.085], [7.913, 3.769, 2.671], [5.782, 1.481, 6.279]], "O": [[3.175, 1.459, 1.94], [1.399, 7.983, 10.29], [4.831, 7.867, 1.08], [2.428, 7.845, 2.578], [2.768, 9.585, 0.997], [0.288, 4.305, 7.323], [1.619, 10.217, 4.897], [0.151, 7.578, 2.035], [0.281, 6.881, 6.504], [0.093, 1.314, 6.443], [5.594, 6.878, 6.342], [0.377, 10.115, 1.729], [1.727, 0.733, 9.371]], "Si": [[2.703, 1.634, 8.425], [1.837, 7.312, 7.021], [0.129, 0.628, 4.929], [4.352, 7.64, 5.466], [6.242, 8.899, 0.953], [6.224, 9.809, 3.606], [2.937, 2.674, 5.751], [10.163, 1.286, 1.993], [7.586, 4.808, 1.355], [7.196, 6.555, 5.993], [1.475, 4.06, 1.381], [4.482, 3.538, 8.439], [9.267, 6.824, 7.362], [2.537, 9.952, 6.302], [4.029, 8.158, 2.572], [7.13, 2.245, 2.284], [8.188, 7.041, 10.008], [0.815, 2.048, 9.815], [7.807, 4.41, 4.233], [9.25, 4.131, 6.58], [1.828, 4.405, 7.866], [8.223, 2.121, 10.153], [4.857, 4.415, 1.118], [7.405, 9.895, 8.775], [3.939, 0.1, 1.595], [5.448, 0.742, 9.387], [0.299, 3.479, 4.069], [8.245, 9.416, 5.922], [6.776, 2.843, 6.709], [9.289, 1.354, 7.559], [5.741, 2.12, 4.679], [1.364, 8.736, 1.373], [5.525, 10.155, 6.468], [6.333, 6.814, 3.06], [3.967, 2.668, 2.608], [10.265, 5.993, 1.704], [6.552, 4.696, 9.225], [0.892, 6.608, 9.606]], "Sr": [[4.543, 7.345, 8.919], [0.507, 7.974, 4.365], [3.002, 5.248, 4.078]]}}, "structure_relaxed_by_dft": {"cubic_cell_side_angstrom": 10.373, "positions_angstrom": {"N": [[7.512, 8.724, 10.123], [8.623, 6.135, 1.142], [9.639, 1.774, 9.205], [7.563, 3.769, 10.302], [4.288, 1.895, 9.0], [8.401, 2.708, 7.065], [1.87, 3.111, 8.984], [6.873, 6.311, 9.286], [6.642, 3.51, 5.1], [0.556, 4.689, 2.755], [2.805, 1.237, 6.745], [6.601, 9.472, 5.281], [1.675, 3.426, 4.983], [6.862, 8.516, 2.555], [4.797, 4.617, 9.789], [9.639, 6.946, 9.014], [0.729, 2.481, 1.065], [3.227, 4.079, 1.798], [0.902, 5.386, 0.419], [8.456, 1.515, 1.374], [8.462, 10.214, 7.468], [4.123, 9.324, 5.89], [5.719, 9.776, 8.181], [2.886, 6.9, 5.764], [5.49, 2.888, 1.798], [6.047, 3.815, 7.848], [4.527, 9.73, 3.038], [4.768, 7.159, 3.783], [5.299, 10.349, 0.557], [9.362, 4.179, 4.899], [1.987, 6.105, 8.342], [1.845, 8.906, 7.396], [8.246, 5.468, 6.907], [7.328, 6.107, 4.289], [6.57, 1.153, 3.492], [6.034, 5.554, 1.81], [10.345, 1.798, 3.621], [9.341, 9.833, 4.777], [4.099, 2.567, 4.334], [7.084, 1.153, 9.342], [8.192, 7.836, 6.52], [3.338, 3.861, 7.085], [7.908, 3.764, 2.665], [5.777, 1.474, 6.27]], "O": [[3.169, 1.46, 1.944], [1.408, 7.97, 10.286], [4.833, 7.85, 1.085], [2.419, 7.825, 2.594], [2.767, 9.563, 1.021], [0.283, 4.297, 7.332], [1.608, 10.203, 4.882], [0.148, 7.566, 2.028], [0.297, 6.85, 6.484], [0.1, 1.315, 6.439], [5.607, 6.885, 6.34], [0.376, 10.099, 1.745], [1.739, 0.722, 9.359]], "Si": [[2.705, 1.633, 8.408], [1.842, 7.299, 7.013], [0.125, 0.639, 4.921], [4.359, 7.632, 5.465], [6.241, 8.895, 0.957], [6.223, 9.801, 3.614], [2.938, 2.681, 5.741], [10.147, 1.283, 1.995], [7.586, 4.802, 1.351], [7.204, 6.551, 5.982], [1.469, 4.049, 1.366], [4.481, 3.54, 8.428], [9.271, 6.813, 7.346], [2.526, 9.944, 6.286], [4.022, 8.151, 2.575], [7.124, 2.242, 2.284], [8.185, 7.043, 9.999], [0.819, 2.032, 9.808], [7.803, 4.405, 4.226], [9.241, 4.12, 6.582], [1.827, 4.399, 7.862], [8.218, 2.125, 10.142], [4.854, 4.416, 1.118], [7.404, 9.888, 8.77], [3.935, 0.099, 1.608], [5.442, 0.741, 9.388], [0.298, 3.481, 4.066], [8.233, 9.417, 5.915], [6.77, 2.836, 6.705], [9.285, 1.348, 7.554], [5.735, 2.124, 4.675], [1.36, 8.719, 1.382], [5.512, 10.144, 6.471], [6.326, 6.806, 3.052], [3.964, 2.674, 2.604], [10.253, 5.977, 1.699], [6.549, 4.698, 9.208], [0.894, 6.603, 9.589]], "Sr": [[4.517, 7.342, 8.923], [0.457, 7.986, 4.362], [2.938, 5.292, 4.036]]}}, "run_times": ["melt and quench on the learned potential PET-MAD-S 1.6 (with VASP's single points, to correct its pressure), 6 runs (98 to 101 atoms): 2,548 to 4,538 s each on 4 vCPUs (Intel Xeon).", "r²SCAN+rVV10 relaxation in VASP, 6 runs (98 to 101 atoms): 161 to 359 s each on 16 vCPUs (AMD EPYC, Intel Xeon).", "r²SCAN response to a field in VASP, 4 runs (98 to 100 atoms): 556 to 1,049 s each on 16 vCPUs (AMD EPYC, Intel Xeon).", "r²SCAN+rVV10 force constants in VASP, 4 runs (98 to 100 atoms): 332 to 570 s each on 16 vCPUs (AMD EPYC, Intel Xeon).", "r²SCAN+rVV10 elastic constants in VASP, 6 runs (98 to 101 atoms): 431 to 634 s each on 16 vCPUs (AMD EPYC, Intel Xeon).", "HSE06 levels in VASP, 4 runs (98 to 100 atoms): 94 to 186 s each on 16 vCPUs (AMD EPYC, Intel Xeon).", "r²SCAN optical spectrum in VASP, 4 runs (98 to 100 atoms): 262 to 375 s each on 16 vCPUs (AMD EPYC, Intel Xeon)."]}